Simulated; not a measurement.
{"formula": "Y3Al5O12", "space_group": "Ia-3d", "property": "point defect", "of": {"defect": "Cl on O's site"}, "method": {"name": "r²SCAN supercell at one k-point, searched from several starting structures in PBEsol, corrected for its size, and set against HSE06's band edges, with the energies of the states that are stable or nearly so from a larger supercell of 160 atoms", "program": "VASP 6.6.1, with our DFT code for the band edges and the permittivity, and pydefect 0.10.1 for the correction", "known_error": "Twenty donors' levels were 0.15 eV from measured ones on average, but the seven deeper than 0.1 eV were 0.4 off and the worst 1.4; formation energies were 0.5 eV off for Schottky and Frenkel pairs, nearly all in halides, and a like calculation of neutral oxygen vacancies was 0.8 eV off; those tests had no larger supercell."}, "notes": ["Charges from +1 to −1 were calculated, in a supercell of 80 atoms whose images lie 10.4 Å apart. There, at one mean-value k-point, away from Γ, VASP relaxed eleven defect structures with PBEsol, and then, with r²SCAN, the best at each charge that the defect held. A relaxation stops, often at its first step in the second functional, once it is predicted to gain under 4 meV more in the first or 8 meV in the second, and that gain is counted. One that runs out of steps may have up to 50 meV left. The size correction (after Kumagai and Oba) uses a static permittivity of 11.1.", "The remaining notes are on the crystal's structure and ground state.", "The gap in r²SCAN is typically 20 to 30% too narrow, by our tests."], "caution": "Some of these results are doubtful; see the notes after them.", "structure": {"cell": {"a": 12.01}, "sites": [["Y", "24c", 0.125, 0, 0.25], ["Al", "16a", 0, 0, 0], ["Al", "24d", 0.375, 0, 0.25], ["O", "96h", 0.0307, 0.0504, 0.6489]], "relaxed_in": "r²SCAN", "starting_structure": "a measured one from the Crystallography Open Database"}, "values": {"host_band_gap_eV": 6.25, "stable_charges": [1, 0], "further_charges_may_be_stable": true, "transition_levels": [{"charges": "+1/0", "above_valence_band_eV": null, "below_conduction_band_eV": null}], "formation_energy_with_fermi_level_at_valence_band_top_eV": {"+1": -1.75, "0": null, "-1": 10.35}, "formation_energy_with_fermi_level_in_mid_gap_eV": 1.38, "growth_for_these_energies": {"favours_the_defect": "most", "chemical_potentials_from_elements_at_0_K_eV": {"Cl": -3.01, "O": -5.5}, "in_equilibrium_with": ["solid Al₂O₃ from the Materials Project", "solid YAl₃ from the Materials Project", "solid YOCl from the Materials Project"]}, "unpaired_electrons": {"+1": 0, "0": 1}}, "ground_state": {"method": "r²SCAN", "program": "our DFT code", "energy_above_hull_meV_per_atom": 0, "magnetic_order": "none"}, "notes_on_the_results": {"notes": ["Aligned by the mean electrostatic potential, HSE06's valence-band top lies 0.84 eV below r²SCAN's, and its conduction-band bottom 0.31 eV above r²SCAN's, whose gap is 5.11 eV with the supercell's settings. Unless it is said below, a deep level stays put while those edges move, so its depth changes by that edge's shift.", "With r²SCAN, VASP also relaxed the states that are stable or nearly so in a larger supercell, of 160 atoms whose images lie 12.0 Å apart, and corrected them likewise. That changed their energies by −0.04 eV at +1, −0.02 eV at 0 with the electron trapped and +0.06 eV at −1. The results include those changes, while the structures, the relaxation that follows a capture and any other state's energy are the first cell's. Counting from the valence-band top, the first cell alone gave (+1/0) at 5.51 eV. Not all of that is settled.", "It isn't known whether the defect can turn negative.", "At a charge of +1, it has 2 Al at 2.16 to 2.31 Å and 2 Y at 2.65 Å, where O had 2 Al at 1.77 to 1.92 Å and 2 Y at 2.31 to 2.44 Å, and lies 0.3 Å off the site. At a charge of 0 the defect has the localised electron. It is shared by two Y, which close from 3.58 to 3.41 Å and hold 35% and 24% of its orbital.", "The following capture's numbers are only for information, and aren't settled, since the energy of one of its two charges isn't. At a charge of 0 the defect can capture a hole from the valence-band top, which frees 5.53 eV. The atoms then move, by 1.9 amu^½ Å in mass-weighted distance, and give 0.87 eV to phonons, so the emission peaks at 4.66 eV. Of that relaxation, 0.38 eV is the correction for the cell's size, mostly for the ions' polarisation beyond it. The motion and its forces are only those within the cell. By the forces that set off that motion, the phonons' mean energy is 63 meV, and so the Huang–Rhys factor is 14. That makes the band 0.55 eV wide at half its height in the cold, and 0.60 eV at 300 K. The two states' parabolas cross 6.2 eV up, which is the classical barrier to capture without light. Any error in HSE06's gap passes into these energies.", "At a charge of −1 the extra electrons spread widely from each of the search's usual starting structures that settled in PBEsol, whose conduction band lies too low. So four distorted starting structures were relaxed again at a k-point where that band lies 0.50 eV higher. The lowest structure that kept those electrons localised was relaxed in r²SCAN at the usual k-point, and kept them there too.", "At a charge of 0 the electron is loosely trapped. In our tests such ones came out up to 1.1 eV deeper than in HSE06, so that charge's energy and levels aren't settled.", "These numbers aren't settled, and are only for information. With the Fermi level at the valence-band top, the formation energy came out at 3.78 eV at a charge of 0. A localised carrier's energy is from an orbital of the distorted cell without it, and moves with its band edge from r²SCAN to HSE06. Counted from the valence-band top, the runs put the level (+1/0) at 5.53 eV.", "Cl₂ and O₂ are taken as no richer than at 1000 K and 1 bar, and all else is at 0 K. With the Fermi level less than 1.75 eV above the valence-band top its energy is below zero, so it would form until it had pushed the Fermi level back.", "Only the nearest neighbours are listed, so longer bonds may be left out. HSE06 often makes so wide a gap too narrow, by a few tenths of an eV or, in the widest, by over 2 eV, so levels may lie further from one edge or both than is given, and one just inside the true gap may be missed. The edges' error also passes into the formation energies of charged states, and of those with a shallow or localised carrier."]}, "run_times": {"this_property": ["Our DFT code, r²SCAN single point (80 atoms, 3×3×3 k-mesh): 9 s on 16 vCPUs (AMD EPYC).", "Our DFT code, HSE06 single point with band energies (80 atoms, 2×2×2 k-mesh, bands at 1 k-point): 2.5 min on 32 vCPUs (AMD EPYC).", "Our DFT code, r²SCAN single point with band energies (80 atoms, 3×3×3 k-mesh, bands at 4 k-points): 14 s on 16 vCPUs (AMD EPYC).", "Our DFT code, r²SCAN DFPT Γ-point phonons, permittivity and Born charges with their ground state (80 atoms, 3×3×3 k-mesh, further k-points of its own for the field's response): 4.8 min on 16 vCPUs (AMD EPYC).", "pydefect, finite-size charge corrections, 18 runs: 2 to 3 s each on 4 vCPUs, summing to 39 s.", "Its runs, timed or not, include those on the perfect crystal, and any on an element, but not those behind its hull of competing phases."]}}